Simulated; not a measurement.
{"series": "the step X–H + H on an anion → bare X + H₂, in a cell of charge +1 (X is the site's own atom), at the dangling bonds in a stack of SiO₂ on strained Si₀.₇₅Ge₀.₂₅(001)", "what_changes": "the site", "about": "These values are gathered from the members' own records, and the series may have further members that aren't given here. A pair of members is compared in the methods that have both. The methods disagree on it if two put it in opposite orders, each by more than any stated margin, and it's otherwise too close to tell if one is within that margin. Signs are counted likewise. A percentage is null where the mean size is within the margin. Agreement between methods doesn't show that they're right.", "quantities": [{"quantity": "the barrier from the start, in eV", "methods_and_checks": ["Plane-wave PAW DFT, with waves that fade out about a cutoff of 510 eV and end at 561, the one k-point (¼, ¼, ¼) and 0.01 eV of Gaussian smearing. A learned potential proposed each route, and r²SCAN and HSE06 each relaxed its ends and its elastic band, unless a member's note says otherwise. The other hybrids are single points on HSE06's path, and the other functionals on r²SCAN's. Each member has its own lowest route, so the partner atoms can differ, as well as what the series changes. A route has a start and an end. Each is this route's own local minimum, with the reactants or the products side by side, and their lowest form can lie well under it. A site alone was relaxed once from the clean stack's structure, with no search for lower forms. Against 10 measured activation energies of H₂'s reaction with dangling bonds and of the H's loss, with zero-point terms, HSE06 was 0.35 eV off on average (16% of their size). That missed our marks, but beat predicting no change between like cases. The others' mean misses were: HISS 0.36 eV (17%), r²SCAN 0.39 eV (18%). At the Si and Ge of a channel, its barriers counted from H₂ in the gas were on average 0.33 eV too low (21%), and its energies to free an H atom 0.48 eV too high (18%). Some of the measured barriers count from H₂ dissolved in the oxide, which could move that first error by 0.1 eV (6%) either way. Those are all in Si, SiGe, SiC or SiO₂, and no other material's, passivant's or step's energy was checked. On SiO₂ on strained Si₀.₇₅Ge₀.₂₅(001): The disorder of so small a cell leaves a built-in field of about 0.5 V/nm in the film, in HSE06, which shifts its levels with depth. The alloy's order has two planes of pure Si and two of half Ge in turn, which a trend with depth will follow. The three planes beside interface 2 have no Ge."], "members": [{"member": "a dangling bond on Si, backed by three O, at H113, 3.6 Å into the amorphous SiO₂ from interface 2, strained Si₀.₇₅Ge₀.₂₅(001) under SiO₂", "HSE06": 0.75, "HISS": 0.85, "r²SCAN": 0.65}, {"member": "a dangling bond on Si, backed by three Si, at H110, 0.8 Å into the Si₀.₇₅Ge₀.₂₅ from interface 2, strained Si₀.₇₅Ge₀.₂₅(001) under SiO₂", "note": "In HSE06 and r²SCAN the end's H₂ is stretched, so it is bound to the site and not free. In r²SCAN another route's start, with the reactants placed otherwise, lies 0.22 eV under this one's, so the barrier from there is that much higher.", "HSE06": 0.27, "HISS": 0.36, "r²SCAN": 0.17}, {"member": "a dangling bond on Si, backed by two Si and one Ge (a centre of the Pb family), at H106, 0.9 Å into the Si₀.₇₅Ge₀.₂₅ from interface 1, strained Si₀.₇₅Ge₀.₂₅(001) under SiO₂", "note": "In HSE06 the program warned that an end may lie above its minimum, which would make the barrier from it too low. In r²SCAN another route's start, with the reactants placed otherwise, lies 0.22 eV under this one's, so the barrier from there is that much higher.", "HSE06": 0.65, "HISS": 0.75, "r²SCAN": 0.54}, {"member": "a dangling bond on Si, backed by two Si and one Ge (a model of the Pb1 centre), at H109, 1.0 Å into the Si₀.₇₅Ge₀.₂₅ from interface 1, strained Si₀.₇₅Ge₀.₂₅(001) under SiO₂", "note": "In HSE06 and r²SCAN the end's H₂ is stretched, so it is bound to the site and not free. In r²SCAN another route's start, with the reactants placed otherwise, lies 0.11 eV under this one's, so the barrier from there is that much higher.", "HSE06": 0.31, "HISS": 0.38, "r²SCAN": 0.22}], "agreement": {"margin": 0.05, "all methods": {"on_each_member's_sign": {"agree": 4, "disagree": 0}, "on_each_pair's_order": {"agree": 5, "disagree": 0, "too_close_to_tell": 1}}, "HISS against HSE06": {"on_each_member's_sign": {"agree": 4, "disagree": 0}, "on_each_pair's_order": {"agree": 5, "disagree": 0, "too_close_to_tell": 1}, "mean_difference": 0.09, "mean_absolute_difference_as_percent_of_the_mean_size": 18.2, "mean_absolute_difference_in_changes_between_members_as_percent_of_their_mean_size": 5.6}, "r²SCAN against HSE06": {"on_each_member's_sign": {"agree": 4, "disagree": 0}, "on_each_pair's_order": {"agree": 5, "disagree": 0, "too_close_to_tell": 1}, "mean_difference": -0.1, "mean_absolute_difference_as_percent_of_the_mean_size": 20.2, "mean_absolute_difference_in_changes_between_members_as_percent_of_their_mean_size": 3.4}}}, {"quantity": "the reverse barrier, in eV", "methods_and_checks": ["Plane-wave PAW DFT, with waves that fade out about a cutoff of 510 eV and end at 561, the one k-point (¼, ¼, ¼) and 0.01 eV of Gaussian smearing. A learned potential proposed each route, and r²SCAN and HSE06 each relaxed its ends and its elastic band, unless a member's note says otherwise. The other hybrids are single points on HSE06's path, and the other functionals on r²SCAN's. Each member has its own lowest route, so the partner atoms can differ, as well as what the series changes. A route has a start and an end. Each is this route's own local minimum, with the reactants or the products side by side, and their lowest form can lie well under it. A site alone was relaxed once from the clean stack's structure, with no search for lower forms. Against 10 measured activation energies of H₂'s reaction with dangling bonds and of the H's loss, with zero-point terms, HSE06 was 0.35 eV off on average (16% of their size). That missed our marks, but beat predicting no change between like cases. The others' mean misses were: HISS 0.36 eV (17%), r²SCAN 0.39 eV (18%). At the Si and Ge of a channel, its barriers counted from H₂ in the gas were on average 0.33 eV too low (21%), and its energies to free an H atom 0.48 eV too high (18%). Some of the measured barriers count from H₂ dissolved in the oxide, which could move that first error by 0.1 eV (6%) either way. Those are all in Si, SiGe, SiC or SiO₂, and no other material's, passivant's or step's energy was checked. On SiO₂ on strained Si₀.₇₅Ge₀.₂₅(001): The disorder of so small a cell leaves a built-in field of about 0.5 V/nm in the film, in HSE06, which shifts its levels with depth. The alloy's order has two planes of pure Si and two of half Ge in turn, which a trend with depth will follow. The three planes beside interface 2 have no Ge."], "members": [{"member": "a dangling bond on Si, backed by three O, at H113, 3.6 Å into the amorphous SiO₂ from interface 2, strained Si₀.₇₅Ge₀.₂₅(001) under SiO₂", "HSE06": 0.34, "HISS": 0.43, "r²SCAN": 0.31}, {"member": "a dangling bond on Si, backed by three Si, at H110, 0.8 Å into the Si₀.₇₅Ge₀.₂₅ from interface 2, strained Si₀.₇₅Ge₀.₂₅(001) under SiO₂", "note": "In HSE06 and r²SCAN the end's H₂ is stretched, so it is bound to the site and not free. In r²SCAN another route's start, with the reactants placed otherwise, lies 0.22 eV under this one's, so the barrier from there is that much higher.", "HSE06": 0.26, "HISS": 0.32, "r²SCAN": 0.23}, {"member": "a dangling bond on Si, backed by two Si and one Ge (a centre of the Pb family), at H106, 0.9 Å into the Si₀.₇₅Ge₀.₂₅ from interface 1, strained Si₀.₇₅Ge₀.₂₅(001) under SiO₂", "note": "In HSE06 the program warned that an end may lie above its minimum, which would make the barrier from it too low. In r²SCAN another route's start, with the reactants placed otherwise, lies 0.22 eV under this one's, so the barrier from there is that much higher.", "HSE06": 0.14, "HISS": 0.12, "r²SCAN": 0.34}, {"member": "a dangling bond on Si, backed by two Si and one Ge (a model of the Pb1 centre), at H109, 1.0 Å into the Si₀.₇₅Ge₀.₂₅ from interface 1, strained Si₀.₇₅Ge₀.₂₅(001) under SiO₂", "note": "In HSE06 and r²SCAN the end's H₂ is stretched, so it is bound to the site and not free. In r²SCAN another route's start, with the reactants placed otherwise, lies 0.11 eV under this one's, so the barrier from there is that much higher.", "HSE06": 0.12, "HISS": 0.16, "r²SCAN": 0.1}], "agreement": {"margin": 0.05, "all methods": {"on_each_member's_sign": {"agree": 4, "disagree": 0}, "on_each_pair's_order": {"agree": 3, "disagree": 1, "too_close_to_tell": 2}}, "HISS against HSE06": {"on_each_member's_sign": {"agree": 4, "disagree": 0}, "on_each_pair's_order": {"agree": 5, "disagree": 0, "too_close_to_tell": 1}, "mean_difference": 0.0425, "mean_absolute_difference_as_percent_of_the_mean_size": 24.4, "mean_absolute_difference_in_changes_between_members_as_percent_of_their_mean_size": 44.9}, "r²SCAN against HSE06": {"on_each_member's_sign": {"agree": 4, "disagree": 0}, "on_each_pair's_order": {"agree": 3, "disagree": 1, "too_close_to_tell": 2}, "mean_difference": 0.03, "mean_absolute_difference_as_percent_of_the_mean_size": 32.6, "mean_absolute_difference_in_changes_between_members_as_percent_of_their_mean_size": 89.7}}}, {"quantity": "the reaction energy, in eV", "methods_and_checks": ["Plane-wave PAW DFT, with waves that fade out about a cutoff of 510 eV and end at 561, the one k-point (¼, ¼, ¼) and 0.01 eV of Gaussian smearing. A learned potential proposed each route, and r²SCAN and HSE06 each relaxed its ends and its elastic band, unless a member's note says otherwise. The other hybrids are single points on HSE06's path, and the other functionals on r²SCAN's. Each member has its own lowest route, so the partner atoms can differ, as well as what the series changes. A route has a start and an end. Each is this route's own local minimum, with the reactants or the products side by side, and their lowest form can lie well under it. A site alone was relaxed once from the clean stack's structure, with no search for lower forms. Against 10 measured activation energies of H₂'s reaction with dangling bonds and of the H's loss, with zero-point terms, HSE06 was 0.35 eV off on average (16% of their size). That missed our marks, but beat predicting no change between like cases. The others' mean misses were: HISS 0.36 eV (17%), r²SCAN 0.39 eV (18%). At the Si and Ge of a channel, its barriers counted from H₂ in the gas were on average 0.33 eV too low (21%), and its energies to free an H atom 0.48 eV too high (18%). Some of the measured barriers count from H₂ dissolved in the oxide, which could move that first error by 0.1 eV (6%) either way. Those are all in Si, SiGe, SiC or SiO₂, and no other material's, passivant's or step's energy was checked. On SiO₂ on strained Si₀.₇₅Ge₀.₂₅(001): The disorder of so small a cell leaves a built-in field of about 0.5 V/nm in the film, in HSE06, which shifts its levels with depth. The alloy's order has two planes of pure Si and two of half Ge in turn, which a trend with depth will follow. The three planes beside interface 2 have no Ge."], "members": [{"member": "a dangling bond on Si, backed by three O, at H113, 3.6 Å into the amorphous SiO₂ from interface 2, strained Si₀.₇₅Ge₀.₂₅(001) under SiO₂", "HSE06": 0.42, "HISS": 0.42, "r²SCAN": 0.34}, {"member": "a dangling bond on Si, backed by three Si, at H110, 0.8 Å into the Si₀.₇₅Ge₀.₂₅ from interface 2, strained Si₀.₇₅Ge₀.₂₅(001) under SiO₂", "note": "In HSE06 and r²SCAN the end's H₂ is stretched, so it is bound to the site and not free. In r²SCAN another route's start, with the reactants placed otherwise, lies 0.22 eV under this one's, so the barrier from there is that much higher.", "HSE06": 0.01, "HISS": 0.04, "r²SCAN": -0.06}, {"member": "a dangling bond on Si, backed by two Si and one Ge (a centre of the Pb family), at H106, 0.9 Å into the Si₀.₇₅Ge₀.₂₅ from interface 1, strained Si₀.₇₅Ge₀.₂₅(001) under SiO₂", "note": "In HSE06 the program warned that an end may lie above its minimum, which would make the barrier from it too low. In r²SCAN another route's start, with the reactants placed otherwise, lies 0.22 eV under this one's, so the barrier from there is that much higher.", "HSE06": 0.51, "HISS": 0.64, "r²SCAN": 0.2}, {"member": "a dangling bond on Si, backed by two Si and one Ge (a model of the Pb1 centre), at H109, 1.0 Å into the Si₀.₇₅Ge₀.₂₅ from interface 1, strained Si₀.₇₅Ge₀.₂₅(001) under SiO₂", "note": "In HSE06 and r²SCAN the end's H₂ is stretched, so it is bound to the site and not free. In r²SCAN another route's start, with the reactants placed otherwise, lies 0.11 eV under this one's, so the barrier from there is that much higher.", "HSE06": 0.19, "HISS": 0.22, "r²SCAN": 0.12}], "agreement": {"margin": 0.05, "all methods": {"on_each_member's_sign": {"agree": 3, "disagree": 0, "too_close_to_tell": 1}, "on_each_pair's_order": {"agree": 5, "disagree": 1}}, "HISS against HSE06": {"on_each_member's_sign": {"agree": 3, "disagree": 0, "too_close_to_tell": 1}, "on_each_pair's_order": {"agree": 6, "disagree": 0}, "mean_difference": 0.0475, "mean_absolute_difference_as_percent_of_the_mean_size": 16.8, "mean_absolute_difference_in_changes_between_members_as_percent_of_their_mean_size": 22.5}, "r²SCAN against HSE06": {"on_each_member's_sign": {"agree": 3, "disagree": 0, "too_close_to_tell": 1}, "on_each_pair's_order": {"agree": 5, "disagree": 1}, "mean_difference": -0.132, "mean_absolute_difference_as_percent_of_the_mean_size": 46.9, "mean_absolute_difference_in_changes_between_members_as_percent_of_their_mean_size": 42.2}}}]}